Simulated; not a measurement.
{"formula": "Ba4Te3F2", "space_group": "C2/m", "property": "refractive index and optical absorption", "method": {"name": "r²SCAN+rVV10 by independent particles, moved to HSE06's gap, without excitons, local fields, phonons or spin–orbit coupling", "program": "dft", "known_error": "In our tests on 54 crystals with direct gaps over 1.2 eV, it missed the refractive index measured below the gap by 3% on average, while Abbe numbers were about a quarter too high, and absorption near the edge was often only half the measured."}, "notes": ["If p, d or f levels of Te form a band edge, spin–orbit coupling mixes them, which can brighten a weak or forbidden transition, though not one that parity forbids, and can shrink the spread between polarisations.", "The onsets share the error of HSE06's gap. In our tests on 150 semiconductors to which it gave 1 to 4 eV, HSE06 missed the measured gap by 0.3 eV on average, and was up to about 1 eV too narrow in ionic ones.", "Coordinates of k are in the reciprocal axes of the conventional cell.", "The remaining notes are on the crystal's structure and ground state.", "The gap in r²SCAN+rVV10 is typically 20 to 30% too narrow, by our tests.", "With spin–orbit coupling a gap in r²SCAN+rVV10 is usually too narrow, so it needn't be nearer the real one than the gap without."], "caution": "Some of these results are doubtful; see the notes after them.", "structure": {"cell": {"a": 15.127, "b": 4.672, "c": 10.061, "beta": 121.83}, "sites": [["Ba", "4i", 0.1046, 0, 0.4085], ["Ba", "4i", 0.3155, 0, 0.8904], ["Te", "2a", 0, 0, 0], ["Te", "4i", 0.3791, 0, 0.2849], ["F", "4i", 0.3092, 0, 0.6217]], "relaxed_in": "r²SCAN+rVV10", "starting_structure": "a calculated one from the Alexandria database"}, "values": {"refractive_index_at_long_wavelengths": 2.25, "electronic_permittivity": 5.07, "refractive_index_at_589_nm": 2.43, "refractive_index_at_589_nm_by_polarisation": {"at 20° from c": 2.33, "along b": 2.43, "at 52° from a": 2.54}, "birefringence_at_long_wavelengths": 0.137, "birefringence_at_589_nm": 0.212, "abbe_number": null, "onset_of_direct_absorption_at_1_per_μm_eV": 2.64, "onset_above_band_gap_eV": 0.21, "onset_of_direct_absorption_at_10_per_μm_eV": 2.98, "direct_absorption_at_589_nm_per_μm": 0, "efficiency_of_an_ideal_solar_cell_0.5_μm_thick_by_direct_absorption_percent": 9.1}, "ground_state": {"method": "r²SCAN+rVV10", "program": "dft", "energy_above_hull_meV_per_atom": 80, "magnetic_order": "none"}, "notes_on_the_results": {"notes": ["Every transition is moved up by 0.42 eV, which makes the least direct gap 2.56 eV, as in HSE06. The band gap in HSE06 is 2.43 eV, and without phonons nothing is absorbed between the two.", "The transition across r²SCAN+rVV10's least direct gap, at the zone-boundary point k = (1, 0, 0), is weak: its Kane energy 2|p|²/m is 0.64 eV, as a mean over polarisations. The first transition at that point whose mean Kane energy is 1 eV or more lies 0.24 eV higher.", "Some polarisation reaches 1 per μm at 2.57 eV, and at 2.96 eV all of them do, a spread of 0.38 eV. The first polarisation lies perpendicular to the bc plane and the last at 16° from c, 75° apart.", "Up to 10 eV, the mean ε₂, smoothed by 0.1 eV, has a peak of 7.9 at 5.4 eV.", "The mean index rises by 0.2206 from 656 to 486 nm, for an Abbe number of 6.5, which doesn't count, since the crystal absorbs at or near those wavelengths.", "Sunlight (AM1.5G) offers 7.2 mA/cm² above the band gap of 2.43 eV, of which a film 500 nm thick on a mirror, with no reflection at its front, absorbs 4.7 by direct transitions. With only the radiative loss of a perfect absorber with that gap, a film's efficiency would be 9.1%.", "Spin–orbit coupling, which is left out, narrows the least direct gap by 0.15 eV, and may move the onsets by as much."]}, "run_times": {"this_property": ["HSE06 single point with band energies (9 atoms, 36 k-points, bands at 7 k-points): 17 s on 16 vCPUs (AMD EPYC).", "r²SCAN+rVV10 single point with independent-particle optics (9 atoms, 60 k-points, 15-point k-mesh for the optics, 124 bands, k·p interpolation between the k-points): 60 s on 4 vCPUs (AMD EPYC).", "r²SCAN+rVV10 single point with independent-particle optics (9 atoms, 60 k-points, 1 k-point for the optics, 39 empty bands): 31 s on 4 vCPUs (AMD EPYC).", "Together these used 11 vCPU-minutes."]}}